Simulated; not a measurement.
{"formula": "RbMnFe2Cl8", "space_group": "C2/m", "property": "band gap", "method": {"name": "HSE06, without phonons or spin–orbit coupling", "program": "The DFT code, with its own PAW data", "known_error": "In our tests on 44 magnetic insulators of 3d metals, HSE06 missed the measured gap, mostly an edge of absorption, by 0.7 eV on average, and was usually too wide."}, "notes": ["HSE06 can hold up moments and open a false gap in a compound that is really a metal, as many with one d electron or a mixed valence are.", "The remaining notes are on the crystal's structure and ground state.", "r²SCAN+U+rVV10 can choose the wrong magnetic order, or give one to a crystal that really has none."], "caution": "The crystal's structure or ground state is in some doubt; see the notes after the results.", "structure": {"cell": {"a": 10.175, "b": 7.08, "c": 9.142, "beta": 100.18}, "sites": [["Rb", "2a", 0, 0, 0], ["Mn", "2c", 0, 0, 0.5], ["Fe", "4i", 0.3957, 0, 0.7147], ["Cl", "4i", 0.2441, 0, 0.5004], ["Cl", "4i", 0.3191, 0, 0.9272], ["Cl", "8j", 0.0328, 0.2468, 0.7033]], "relaxed_in": "r²SCAN+U+rVV10 (U = 1.7 eV on Mn and 2.5 eV on Fe)", "starting_structure": "a calculated one from the Alexandria database"}, "values": {"band_gap_eV": 0.48, "gap_type": null, "least_direct_gap_eV": null, "sizes_of_the_largest_moments_within_atomic_spheres_μB": {"Mn": 4.54, "Fe": 4.04, "Cl": 0.18}}, "ground_state": {"method": "r²SCAN+U+rVV10", "program": "dft", "energy_above_hull_meV_per_atom": 73, "band_gap_eV": 0.0, "magnetic_order": "ferrimagnetic", "kind_of_order_is_decided_in_this_method": false}, "notes_on_the_results": {"notes": ["By itself the majority spin has a gap of 5.02 eV, and the minority spin one of 0.48.", "The band edges were sought over the whole zone, but the least direct gap wasn't.", "HSE06's state is the lowest that the DFT code found in a search among other orbitals, spin states and valences, in the ground state's cell and magnetic order.", "It lies 6.2 meV per atom below the state that HSE06 reaches without a search, which has no gap.", "Atoms of Fe whose moments are alike in size in r²SCAN+U+rVV10, at about 3.69 μB, have from 3.53 to 4.04 μB in it.", "Its electrons have less symmetry than the structure, which wasn't relaxed in that state.", "A distortion would probably widen the gap.", "The search can miss a lower state, and doesn't try orders of the charges or orbitals that need a larger cell.", "The gap is from a k-mesh of 48 points, and changes by under 1% on one of 144.", "The remaining notes are on the crystal's structure and ground state.", "The magnetic order is undecided, since the lowest states are too close to rank with confidence.", "The ground state's Fermi level lies about 0.2 eV above a gap of about 0.9 eV, with 1 electron between them for every 12 atoms, and about 0.2 eV below a gap of about 1.5 eV, with 1 hole between them for every 12 atoms.", "The crystal comes out as a metal with its U, which suits insulators: a U favours moments, and an order of charges or orbitals that would open a gap can be missed."]}, "run_times": {"this_property": ["HSE06 single point (12 atoms, 48 k-points, spin-polarised): 41 s on 16 vCPUs (Intel Xeon).", "HSE06 search for a lower state of the electrons (12 atoms, 48 k-points, spin-polarised): 16 min on 16 vCPUs (Intel Xeon).", "HSE06 single point with a search for the band edges (12 atoms, 48 k-points, spin-polarised): 47 s on 16 vCPUs (Intel Xeon).", "HSE06 single point with a search for the band edges, on a denser k-mesh (12 atoms, 144 k-points, spin-polarised): 2.1 min on 16 vCPUs (Intel Xeon).", "Together these used 5.3 vCPU-hours."]}}